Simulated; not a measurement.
{"formula": "FeCo4Zn2", "space_group": "Cmmm", "property": "optical response and colour of a metal", "method": {"name": "r²SCAN", "program": "dft", "known_error": "In our tests on 21 metals, its reflectance near 633 nm missed the measured one by 4 percentage points in the median, but by 19 to 28 in copper, TiN and AuAl₂, and in an earlier test by 38 in VN."}, "notes": ["The spectrum is that of independent particles, without local fields or spin–orbit coupling. The free electrons' damping isn't calculated, but taken as 0.1 eV. The transitions between bands are smeared by 0.1 eV, and their lifetimes, which would smooth peaks and dips, are left out.", "A reflectance is a flat surface's at normal incidence, and the colour is that of its mirror reflection in daylight. They and ε are means over polarisations. The film is free-standing and has that mean ε, and the sunlight is AM1.5G. The sphere is far smaller than the wavelength, and a value for a range is a mean over photon energy. The dip is the lowest clear local minimum from 390 to 750 nm, and its place is only rough.", "These are the figures of the magnetic order that is given, and can change much with that order. The plasma energy and colour can be far off if the moments are false.", "The lowest plasmon is taken as the first energy at which ε₁ rises through zero with an ε₂ under 2, or under 5 if that zero is sharp. The strongest peak of energy loss can lie far higher. Over 8 eV ε₁ often grazes zero, so the plasmon can be many eV wide, and another zero could have counted. Its energy hasn't been tested against measurement.", "The remaining notes are on the crystal's structure and ground state.", "r²SCAN puts the magnetic metals Cr, Fe and Co too low in energy beside many of their compounds, so one that has been made can seem unstable, most of all where that element is among its competing phases.", "r²SCAN can give a metal moments that are too large, or that the real one lacks, and can choose the wrong order."], "caution": "The crystal's structure or ground state is in some doubt; see the notes after the results.", "values": {"unscreened_plasma_energy_of_free_electrons_eV": 6.21, "least_unscreened_plasma_energy_over_polarisations_eV": 5.98, "polarisation_of_plasmon_and_onset": "none, as they are those of the mean ε", "lowest_plasmon_eV": 14.2, "interband_onset_eV": null, "reflectance_percent": {"450 nm": 53, "550 nm": 59, "633 nm": 59, "650 nm": 60}, "permittivity_at_633_nm": {"ε1": -5.7, "ε2": 17}, "dip_in_reflectance": {"wavelength_nm": 410, "reflectance_percent": 50}, "interband_ε2": {"0.5 eV": 95, "0.75 eV": 42, "1 eV": 33, "1.25 eV": 21, "1.5 eV": 20, "2 eV": 17, "3 eV": 14, "5 eV": 5.4}, "plasmonic_quality_−ε1/ε2_at_633_nm": 0.35, "colour_CIELAB": {"L*": 81, "a*": -1, "b*": 4, "C*": 5}, "sunlight_absorbed_by_an_opaque_piece_percent": 32, "daylight_through_a_10_nm_film_percent": 25, "width_of_hyperbolic_range_eV": 0.0, "absorption_of_a_small_sphere_in_water_um2_per_um3": {"400 to 700 nm": 17, "700 to 1350 nm": 4.3}, "mean_interband_ε2_from_800_to_2500_nm": 37}, "structure": {"cell": {"a": 2.766, "b": 22.011, "c": 2.806}, "sites": [["Fe", "2a", 0, 0, 0], ["Co", "4i", 0, 0.1272, 0], ["Co", "4j", 0, 0.4341, 0.5], ["Zn", "4j", 0, 0.3004, 0.5]], "relaxed_in": "r²SCAN", "starting_structure": "a calculated one from the Alexandria database"}, "ground_state": {"method": "r²SCAN", "program": "dft", "energy_above_hull_meV_per_atom": 95, "magnetic_order": "ferromagnetic"}, "notes_on_the_results": {"notes": ["The free electrons' plasma energy is 6.21 eV (6.4 along a, 6.0 along b and 6.3 along c). With the transitions between bands, the lowest plasmon lies at 14.20 eV, where the mean ε₁ rises through zero and ε₂, with the free electrons' part, is 1.4.", "The mean ε₂ of the transitions between bands is already over 1 at 0.3 eV, the lowest energy that is looked at, so no onset is given. A clear window, in which it stays under 1 just above the plasmon, is looked for only where the plasmon lies under 5 eV.", "At 633 nm, depending on the polarisation, it reflects 58% along a, 55% along b and 64% along c, a contrast of 9 points.", "The absorption of a small sphere of it in water has no strong, clear peak between 0.5 and 5 eV, but rises to 98 μm² per μm³ by 5 eV. The sphere's plasmon needs ε₁ near −3.5 and a small ε₂.", "The remaining notes are on the crystal's structure and ground state.", "The crystal's relaxation moved far from the starting structure."]}, "run_times": {"this_property": ["r²SCAN single point with independent-particle optics (7 atoms, 1,120 k-points, 560-point k-mesh for the optics, 116 bands, k·p interpolation between the k-points, spin-polarised): 1.9 min on 16 vCPUs (Intel Xeon)."]}}